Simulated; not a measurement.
{"formula": "LaZn3As3", "space_group": "Pnma", "property": "point defect", "of": {"defect": "interstitial H"}, "method": {"name": "HSE06 supercell at one k-point, with the atoms held where r²SCAN left them after a search in PBEsol, and corrected for its size", "program": "VASP 6.6.1, with our DFT code for the band gap and the permittivities, and pydefect 0.10.1 for the correction", "known_error": "Hydrogen's levels were 0.09 eV from measured ones on average in eight semiconductors."}, "notes": ["Only its likeliest places were calculated, so a lower one may have been missed. Only the nearest neighbours are listed, so longer bonds may be left out.", "A shallow level's depth isn't the hybrid's own, since the model takes its mass and permittivity from the study in r²SCAN."], "caution": "Some of these results are doubtful; see the notes after them.", "structure": {"cell": {"a": 12.613, "b": 4.1, "c": 11.563}, "sites": [["La", "4c", 0.1622, 0.25, 0.0602], ["Zn", "4c", 0.0511, 0.25, 0.7655], ["Zn", "4c", 0.2211, 0.25, 0.3485], ["Zn", "4c", 0.4339, 0.25, 0.9643], ["As", "4c", 0.138, 0.25, 0.5664], ["As", "4c", 0.3543, 0.25, 0.7634], ["As", "4c", 0.4139, 0.25, 0.382]], "relaxed_in": "r²SCAN", "starting_structure": "a measured one from the Crystallography Open Database"}, "values": {"host_band_gap_eV": 0.44, "stable_charges": [1, 0], "transition_levels": [{"charges": "+1/0", "above_valence_band_eV": 0.44, "below_conduction_band_eV": 0.0, "kind": "shallow donor"}]}, "ground_state": {"method": "r²SCAN", "program": "our DFT code", "energy_above_hull_meV_per_atom": 0, "magnetic_order": "none"}, "notes_on_the_results": {"notes": ["Charges from +1 to −1 were calculated, in a supercell of 84 atoms whose images lie 11.6 Å apart. There, at one mean-value k-point, away from Γ, VASP relaxed eleven defect structures with PBEsol, and then, with r²SCAN, the best at each charge that the defect held. A relaxation stops, often at its first step in the second functional, once it is predicted to gain under 4 meV more in the first or 8 meV in the second, and that gain is counted. One that runs out of steps may have up to 50 meV left. The size correction (after Kumagai and Oba) uses a static permittivity of 23 to 32 by axis, from our DFT code's perturbation theory with r²SCAN. That functional gives this crystal a direct gap of only 0.50 eV, so the permittivity is a rough one, from a coarse k-mesh that avoids the points of high symmetry.", "VASP then ran HSE06 on four of the defect's structures and on the perfect cell, with the atoms held. Those are the states that were stable in r²SCAN or might become so, and the hybrid hasn't tested any other charge. The valence-band top is the perfect cell's highest level, moved by r²SCAN's step from its k-point to the true top, and the gap of 0.4 eV is HSE06's by our DFT code.", "As the Fermi level rises through the gap, the defect's charge goes from +1 to 0. (+1/0) is shallow: no deeper state of its electron was found, and a hydrogen-like model with a calculated band mass of 0.35 free-electron masses binds it by under 0.01 eV. No negative state was found to be stable in the gap (though the crossing (+1/−1) lies only 0.11 eV inside the conduction band).", "Counting from the valence-band top, the study from r²SCAN's energies, in the same gap, has (+1/0) shallow, under 0.01 eV from the conduction-band bottom by a hydrogen-like model; (0/−1) at 0.44 eV.", "At a charge of +1, it has 1 As at 1.55 Å.", "Much of the conduction-band bottom lies on La, whose 4f levels r²SCAN misplaces, so the defect's levels are less sure than usual. In r²SCAN the lowest state at a charge of −1 came from the proton's own structure, and lies 0.15 eV below the best from the other starting structures.", "Another form of this crystal is 3 meV per atom lower, so this one may be unstable to a distortion that this supercell can't hold.", "The remaining notes are on the crystal's structure and ground state.", "In r²SCAN, a gap as narrow as this crystal's is often half the real one, or less."]}, "run_times": {"this_property": ["Our DFT code, r²SCAN single point (28 atoms, 20 k-points): 16 s on 4 vCPUs (Intel Xeon 6975P-C).", "Our DFT code, HSE06 single point with band energies (28 atoms, 24 k-points, bands at 1 k-point): 7.1 min on 32 vCPUs (Intel Xeon).", "Our DFT code, r²SCAN single point with band energies (28 atoms, 32 k-points, bands at 4 k-points): 42 s on 4 vCPUs (Intel Xeon).", "Our DFT code, r²SCAN DFPT permittivity and Born charges with their ground state (28 atoms, 12 k-points): 12 min on 16 vCPUs (Intel Xeon).", "Our DFT code, r²SCAN DFPT Γ-point phonons with their ground state (28 atoms, 12 k-points): 39 min on 16 vCPUs (Intel Xeon).", "pydefect, finite-size charge corrections, 15 runs: 2 to 4 s each on 4 vCPUs, summing to 35 s.", "Its runs, timed or not, include those on the perfect crystal, and the semilocal search for the defect's structures."]}}